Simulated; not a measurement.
{"material": "amorphous Al₃₇Si₃₇Hf₂₆ oxide", "family": "amorphous high-κ oxides", "design": {"base": "Hf", "second": "Si", "second_percent": 37, "third": "Al", "third_percent": 37, "fourth": null, "fourth_percent": 0, "nitrogen": 0}, "nominal_atomic_percent": {"Al": 13.14, "Hf": 9.24, "O": 64.48, "Si": 13.14}, "method": "One cell of this glass, which learned potentials quenched from the melt and DFT then relaxed. One cell's values scatter about the glass's. Springs kept the hot anions from pairing. So fast a quench leaves more disorder than a real glass has, and the composition may really crystallise or unmix. VASP then calculated the cells in r²SCAN+rVV10 at one k-point, without spin. A cell counts as relaxed if no force is over 0.15 eV/Å. A learned potential proposes how the ions follow a strain or a field, and directions in which it slides are pinned. That can leave one cell's modulus a fifth too high. The moduli are Voigt's averages, an upper bound. Neighbours are counted within 1.32 times the cation's usual distance to its three nearest anions, and their means are over the cations. The mean bond length averages each kind of bond's median. The formation energy is from the elements' crystals and molecules, whose runs had their own cutoff and k-meshes, with no correction. The electrons' responses are plain r²SCAN's. The spectrum is of independent electrons on a finer mesh, with the empty bands raised by HSE06's shift. Tauc's line is fitted where α is 30,000 to 200,000 per cm, and no gap is given where it ends well below the cells' lowest transitions. The index is at 633 nm, from ε∞ in a finite field, with that spectrum's dispersion.", "check_against_measurements": {"summary": "Against measurements on dense films and bulk glasses of oxides and oxynitrides, this method's mean error, and its root-mean-square error in a change, were: density 1% low and 5% (45 cases); Young's modulus 18% low and 21% (29 cases); index 1% high and 3% (34 cases); dielectric constant κ 3% low and 37% (76 cases); Tauc gap 13% low and 23% (31 cases, and 1 with no value). Over amorphous materials of all sorts, they were 1% high and 2% for 50 bond lengths, and 1% high and 13% for 53 coordination numbers. No formation energy or thermal conductivity was compared.", "properties": {"density": {"bar": "met", "least_change_taken_as_resolved": "12%"}, "Young's modulus": {"bar": "missed, with an error in a change of 21% (23% among films), against a bar of 11% and 64% for predicting no change", "least_change_taken_as_resolved": "26%"}, "refractive index": {"bar": "missed, with an error in a change of 4.1% among films, against a bar of 3.5% and 19% for predicting no change", "least_change_taken_as_resolved": "7%"}, "dielectric constant κ": {"bar": "missed, with an error in a change of 37% (45% among films), against a bar of 15% and 90% for predicting no change", "least_change_taken_as_resolved": "57%"}, "Tauc gap": {"bar": "missed, with an error in a change of 23%, against a bar of 9% and 39% for predicting no change", "least_change_taken_as_resolved": "26%"}, "mean bond length": {"bar": "missed, with an error in a change of 2.7% among films, against a bar of 2% and 22% for predicting no change", "least_change_taken_as_resolved": "4%"}, "mean coordination number": {"bar": "missed, with an error in a change of 13% (15% among films), against a bar of 10% and 69% for predicting no change", "least_change_taken_as_resolved": "17%"}}}, "atoms_in_the_cell": {"Al": 12, "Hf": 10, "O": 64, "Si": 13}, "density_g_per_cm3": 4.553, "youngs_modulus_gpa": 109.369, "mean_coordination": 4.743, "mean_bond_length_angstrom": 1.852, "formation_energy_ev_per_atom": -3.25, "static_dielectric_constant": 7.914, "refractive_index": 1.705, "tauc_gap_ev": 6.029, "bulk_modulus_gpa": 79.691, "shear_modulus_gpa": 43.016, "electronic_dielectric_constant": 2.853, "hse06_gap_between_levels_at_gamma_ev": 5.53, "failures": [], "structure_from_the_learned_potential": {"cubic_cell_side_angstrom": 10.853, "positions_angstrom": {"Al": [[8.8, 7.549, 0.352], [3.706, 0.697, 1.004], [6.233, 5.802, 0.982], [9.816, 5.081, 5.716], [6.704, 4.604, 4.99], [10.085, 7.986, 4.687], [2.879, 6.392, 9.297], [7.108, 4.37, 9.25], [1.206, 2.521, 1.472], [2.453, 6.909, 4.471], [10.416, 3.281, 3.4], [8.009, 1.711, 8.9]], "Hf": [[6.224, 7.127, 8.646], [7.852, 9.805, 6.425], [10.56, 0.285, 3.611], [9.114, 6.969, 7.906], [0.254, 6.159, 2.456], [9.752, 4.026, 0.343], [9.91, 0.146, 10.815], [8.029, 2.066, 5.484], [1.639, 9.343, 0.879], [0.561, 9.027, 8.345]], "O": [[10.532, 2.062, 0.599], [10.771, 4.746, 4.297], [0.159, 10.501, 1.77], [2.892, 10.452, 2.291], [2.493, 8.174, 9.518], [5.393, 0.903, 0.826], [4.895, 6.033, 2.003], [7.203, 5.821, 3.782], [8.366, 4.112, 5.594], [0.77, 7.35, 4.203], [4.69, 1.337, 7.55], [7.724, 1.92, 1.634], [7.773, 0.603, 10.35], [3.053, 6.007, 0.126], [3.35, 10.24, 10.697], [0.204, 4.444, 9.87], [5.826, 9.941, 6.545], [1.194, 10.566, 4.638], [3.494, 8.194, 1.656], [5.568, 5.577, 5.905], [0.585, 4.197, 1.77], [0.797, 2.026, 3.133], [7.761, 0.845, 7.269], [6.085, 5.581, 10.086], [0.725, 10.165, 10.051], [7.36, 7.164, 1.495], [5.173, 9.969, 3.213], [9.071, 3.904, 2.41], [9.449, 6.837, 5.85], [9.302, 9.194, 0.316], [8.463, 3.339, 9.749], [2.694, 2.037, 0.861], [7.185, 8.498, 3.881], [7.577, 5.522, 8.027], [1.579, 8.832, 6.635], [2.965, 5.873, 5.738], [9.323, 1.862, 3.917], [9.519, 9.652, 4.834], [7.283, 0.158, 4.625], [9.899, 1.967, 6.366], [0.864, 7.662, 1.321], [3.738, 9.922, 8.147], [2.012, 5.319, 8.29], [5.195, 8.435, 9.786], [10.355, 5.042, 7.394], [7.329, 8.009, 7.21], [10.806, 7.292, 8.899], [0.933, 2.865, 7.941], [3.351, 10.811, 5.849], [6.384, 2.862, 8.643], [4.193, 3.938, 7.374], [4.29, 6.463, 8.06], [8.027, 7.414, 9.65], [6.958, 4.264, 1.177], [7.374, 10.343, 1.965], [3.352, 8.385, 4.244], [0.968, 0.305, 7.269], [9.841, 1.152, 8.87], [2.415, 6.062, 2.817], [9.68, 6.05, 0.814], [9.545, 9.16, 7.585], [6.811, 3.206, 3.761], [9.357, 7.299, 3.169], [6.202, 2.928, 6.038]], "Si": [[7.717, 7.144, 3.13], [10.837, 1.605, 7.607], [5.316, 2.784, 7.37], [3.81, 9.196, 9.552], [4.514, 10.705, 6.969], [6.762, 10.01, 3.438], [1.833, 10.328, 6.066], [3.769, 9.228, 2.978], [7.538, 3.35, 2.347], [6.948, 0.706, 0.94], [0.695, 4.435, 8.355], [4.175, 5.451, 6.695], [3.433, 6.489, 1.599]]}}, "structure_relaxed_by_dft": {"cubic_cell_side_angstrom": 10.846, "positions_angstrom": {"Al": [[8.791, 7.546, 0.354], [3.701, 0.698, 0.997], [6.226, 5.811, 0.967], [9.807, 5.087, 5.716], [6.702, 4.599, 5.012], [10.078, 7.988, 4.688], [2.87, 6.386, 9.298], [7.096, 4.365, 9.245], [1.2, 2.522, 1.475], [2.442, 6.91, 4.477], [10.415, 3.286, 3.411], [8.006, 1.711, 8.885]], "Hf": [[6.217, 7.121, 8.618], [7.868, 9.792, 6.421], [10.547, 0.303, 3.606], [9.112, 6.961, 7.915], [0.248, 6.159, 2.454], [9.727, 4.022, 0.353], [9.905, 0.153, 10.805], [8.023, 2.058, 5.474], [1.633, 9.345, 0.873], [0.577, 9.006, 8.344]], "O": [[10.508, 2.06, 0.621], [10.771, 4.751, 4.307], [0.149, 10.501, 1.768], [2.882, 10.451, 2.289], [2.493, 8.167, 9.517], [5.389, 0.914, 0.821], [4.896, 6.032, 2.002], [7.2, 5.819, 3.805], [8.368, 4.103, 5.602], [0.766, 7.356, 4.199], [4.686, 1.328, 7.541], [7.72, 1.938, 1.619], [7.769, 0.609, 10.333], [3.044, 6.003, 0.132], [3.355, 10.23, 10.69], [0.198, 4.413, 9.868], [5.838, 9.937, 6.522], [1.179, 10.539, 4.63], [3.488, 8.191, 1.655], [5.572, 5.58, 5.932], [0.58, 4.195, 1.774], [0.796, 2.025, 3.139], [7.76, 0.85, 7.267], [6.07, 5.577, 10.068], [0.72, 10.159, 10.036], [7.353, 7.162, 1.498], [5.171, 9.968, 3.2], [9.072, 3.915, 2.427], [9.447, 6.841, 5.852], [9.289, 9.19, 0.31], [8.455, 3.332, 9.741], [2.672, 2.022, 0.844], [7.182, 8.498, 3.877], [7.578, 5.514, 8.019], [1.585, 8.805, 6.621], [2.959, 5.863, 5.734], [9.301, 1.873, 3.897], [9.5, 9.649, 4.843], [7.28, 0.168, 4.615], [9.911, 1.91, 6.322], [0.862, 7.669, 1.33], [3.751, 9.897, 8.133], [2.004, 5.314, 8.289], [5.204, 8.423, 9.785], [10.342, 5.042, 7.396], [7.334, 8.003, 7.2], [10.8, 7.28, 8.918], [0.931, 2.862, 7.907], [3.353, 10.793, 5.832], [6.385, 2.856, 8.629], [4.183, 3.932, 7.373], [4.276, 6.457, 8.064], [8.015, 7.395, 9.647], [6.99, 4.29, 1.167], [7.378, 10.35, 1.957], [3.348, 8.379, 4.239], [0.986, 0.288, 7.268], [9.845, 1.155, 8.858], [2.409, 6.06, 2.825], [9.671, 6.048, 0.814], [9.552, 9.154, 7.59], [6.799, 3.214, 3.758], [9.35, 7.294, 3.172], [6.198, 2.932, 6.032]], "Si": [[7.709, 7.136, 3.132], [10.838, 1.586, 7.588], [5.308, 2.777, 7.364], [3.816, 9.185, 9.547], [4.517, 10.689, 6.952], [6.761, 10.011, 3.431], [1.836, 10.305, 6.053], [3.764, 9.228, 2.975], [7.539, 3.363, 2.352], [6.946, 0.717, 0.929], [0.69, 4.423, 8.351], [4.164, 5.446, 6.701], [3.428, 6.488, 1.605]]}}, "run_times": ["melt and quench on the learned potential PET-MAD-S 1.6 (with VASP's single points, to correct its pressure), 6 runs (96 to 101 atoms): 3,036 to 5,964 s each on 4 vCPUs (AMD EPYC, Intel Xeon).", "r²SCAN+rVV10 relaxation in VASP, 6 runs (96 to 101 atoms): 187 to 845 s each on 16 vCPUs (AMD EPYC, Intel Xeon).", "r²SCAN response to a field in VASP, 4 runs (96 to 101 atoms): 838 to 1,474 s each on 16 vCPUs (AMD EPYC, Intel Xeon).", "r²SCAN+rVV10 force constants in VASP, 4 runs (96 to 101 atoms): 490 to 913 s each on 16 vCPUs (AMD EPYC, Intel Xeon).", "r²SCAN+rVV10 elastic constants in VASP, 5 runs (96 to 101 atoms): 483 to 1,029 s each on 16 vCPUs (AMD EPYC, Intel Xeon).", "HSE06 levels in VASP, 4 runs (96 to 101 atoms): 103 to 145 s each on 16 vCPUs (AMD EPYC, Intel Xeon).", "r²SCAN optical spectrum in VASP, 4 runs (96 to 101 atoms): 536 to 600 s each on 16 vCPUs (AMD EPYC, Intel Xeon).", "r²SCAN+rVV10 elastic constants in VASP, with no result: 997 s on 16 vCPUs (AMD EPYC).", "r²SCAN response to a field in VASP (again, by damped steps, as the Born charges had missed their sum rule) (99 atoms): 1,184 s on 16 vCPUs (AMD EPYC)."]}